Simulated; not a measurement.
{"formula": "KPb2Cl5", "space_group": "P2_1/c", "property": "spin–orbit splittings at the band edges", "method": {"name": "r²SCAN with spin–orbit coupling", "program": "dft", "known_error": "In our tests on 11 semiconductors with no atom heavier than tellurium, r²SCAN's split-off energies were typically 5% under the measured ones (in Carrier and Wei, arXiv:cond-mat/0403409), while its gaps are usually too narrow, and its spin splittings have had only one test against measurement (Sakano et al., arXiv:1205.3005)."}, "notes": ["The bands, and so the gap, were made self-consistent with spin–orbit coupling, with no atom moved.", "The crystal has an inversion, which with time reversal keeps every level twofold, so no band's spins are split.", "Coordinates of k are in the reciprocal axes of the conventional cell.", "The remaining notes are on the crystal's structure and ground state.", "Without spin–orbit coupling, the gap in r²SCAN+rVV10 of a halide of Tl or Pb is typically about 10% too narrow.", "With spin–orbit coupling a gap in r²SCAN+rVV10 is usually too narrow, so it needn't be nearer the real one than the gap without."], "caution": "The crystal's structure or ground state is in some doubt; see the notes after the results.", "structure": {"cell": {"a": 8.811, "b": 7.871, "c": 12.409, "beta": 89.99}, "sites": [["K", "4e", 0.0089, 0.0514, 0.3302], ["Pb", "4e", 0.2449, 0.5689, 0.4931], ["Pb", "4e", 0.4934, 0.5123, 0.1752], ["Cl", "4e", 0.0422, 0.1787, 0.0843], ["Cl", "4e", 0.2638, 0.689, 0.7222], ["Cl", "4e", 0.2701, 0.1558, 0.8112], ["Cl", "4e", 0.2747, 0.5386, 0.9988], ["Cl", "4e", 0.4571, 0.1671, 0.0978]], "relaxed_in": "r²SCAN+rVV10", "starting_structure": "a calculated one from the Materials Project"}, "values": {"r²SCAN_gap_without_the_coupling_eV": 4.07, "r²SCAN_gap_with_the_coupling_eV": 3.4, "valence_top_at": "near k = (0.08, 0, 0)", "conduction_bottom_at": "near k = (0.12, 0.29, 0.5)", "valence_spin_splitting_meV": 0, "valence_spin_splitting_coefficient_α_eV_Å": 0, "conduction_spin_splitting_meV": 0, "conduction_spin_splitting_coefficient_α_eV_Å": 0}, "measured": ["Measured: band gap 4.79 eV (monoclinic)."], "ground_state": {"method": "r²SCAN+rVV10", "program": "dft", "energy_above_hull_meV_per_atom": 0, "magnetic_order": "none"}, "notes_on_the_results": {"notes": ["Without the coupling, neither edge is a threefold level that lies clear of the other bands, so no split-off energy is given.", "The remaining notes are on the crystal's structure and ground state.", "The ground state's band edges weren't searched for again with spin–orbit coupling, so its gap with that may be too wide."]}, "run_times": {"this_property": ["r²SCAN single point, 2 runs (32 atoms): 9 s (18 k-points) and 15 s (48 k-points) on 16 vCPUs (AMD EPYC).", "r²SCAN single point with band energies, 3 runs (32 atoms, 18 k-points): from 21 s (bands at 44 k-points) to 32 s (bands at 59 k-points) on 16 vCPUs (AMD EPYC), summing to 78 s.", "r²SCAN+SOC single point with band energies (32 atoms, 18 k-points, with a search for the band edges over many further k-points): 43 s on 16 vCPUs (AMD EPYC).", "Together these used 39 vCPU-minutes."]}}